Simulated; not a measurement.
{"formula": "KLi2AsSe4", "space_group": "I-42m", "property": "point defect", "of": {"defect": "Ba on K's site"}, "method": {"name": "r²SCAN+rVV10 supercell at one k-point, searched from several starting structures in PBEsol, corrected for its size, and set against HSE06's band edges", "program": "VASP 6.6.1, with our DFT code for the band edges and the permittivity, and pydefect 0.10.1 for the correction"}, "notes": ["Charges from +1 to −1 were calculated, in a supercell of 48 atoms whose images lie 10.9 Å apart. There, at one mean-value k-point, away from Γ, VASP relaxed ten defect structures with PBEsol, and then, with r²SCAN+rVV10, the best at each charge that the defect held. A relaxation stops, often at its first step in the second functional, once it is predicted to gain under 4 meV more in the first or 8 meV in the second, and that gain is counted. One that runs out of steps may have up to 50 meV left. The size correction (after Kumagai and Oba) uses a static permittivity of 7.4 to 8.5 by axis.", "Only the nearest neighbours are listed, so longer bonds may be left out.", "The remaining notes are on the crystal's structure and ground state.", "The gap in r²SCAN+rVV10 is typically 20 to 30% too narrow, by our tests."], "caution": "Some of these results are doubtful; see the notes after them.", "structure": {"cell": {"a": 6.912, "c": 8.443}, "sites": [["K", "2a", 0, 0, 0], ["Li", "4d", 0, 0.5, 0.25], ["As", "2b", 0, 0, 0.5], ["Se", "8i", 0.1954, 0.1954, 0.343]], "relaxed_in": "r²SCAN+rVV10", "starting_structure": "a calculated one from the Alexandria database"}, "values": {"host_band_gap_eV": 1.79, "stable_charges": [1, 0], "further_charges_may_be_stable": true, "transition_levels": [{"charges": "+1/0", "above_valence_band_eV": 1.67, "below_conduction_band_eV": 0.12, "kind": "shallow donor"}], "formation_energy_with_fermi_level_at_valence_band_top_eV": {"+1": -0.79, "0": 0.88}, "formation_energy_with_fermi_level_in_mid_gap_eV": 0.1, "growth_for_these_energies": {"favours_the_defect": "most", "chemical_potentials_from_elements_at_0_K_eV": {"Ba": -5.07, "K": -2.53}, "in_equilibrium_with": ["elemental Se", "solid Li₂Se from the Materials Project", "solid Ba₂As₂Se₅ from the Materials Project"]}}, "ground_state": {"method": "r²SCAN+rVV10", "program": "our DFT code", "energy_above_hull_meV_per_atom": 0, "magnetic_order": "none"}, "notes_on_the_results": {"notes": ["Aligned by the mean electrostatic potential, HSE06's valence-band top lies 0.33 eV below r²SCAN+rVV10's, and its conduction-band bottom 0.31 eV above r²SCAN+rVV10's, whose gap is 1.16 eV with the supercell's settings. Unless it is said below, a deep level stays put while those edges move, so its depth changes by that edge's shift.", "The level (+1/0) is shallow: no deeper state of its electron was found by a search that began in PBEsol, and a hydrogen-like model with a calculated band mass of 0.5 free-electron masses binds it by roughly 0.12 eV.", "At a charge of +1, it has 8 Se at 3.29 to 3.44 Å, where K had 8 Se at 3.26 to 3.47 Å.", "At a charge of −1 the extra electrons spread widely from each of the search's usual starting structures that settled in PBEsol, whose conduction band lies too low. So four distorted starting structures were relaxed again at a k-point where that band lies 0.47 eV higher. None gave a settled structure with those electrons localised in the gap. A DX centre isn't ruled out.", "With the Fermi level less than 0.79 eV above the valence-band top its energy is below zero, so it would form until it had pushed the Fermi level back."], "on_the_method": {"known_error": "Twenty donors' levels were 0.15 eV from measured ones on average, but the seven deeper than 0.1 eV were 0.4 off and the worst 1.4; formation energies were 0.5 eV off for Schottky and Frenkel pairs, nearly all in halides, and a like calculation of neutral oxygen vacancies was 0.8 eV off."}}, "run_times": {"this_property": ["Our DFT code, r²SCAN single point, 2 runs (8 atoms): 10 s (75 k-points) and 16 s (192 k-points) on 4 vCPUs (Intel Xeon).", "Our DFT code, r²SCAN single point with band energies, 3 runs (8 atoms): from 10 s (75 k-points, bands at 10 k-points) to 20 s (75 k-points, bands at 59 k-points) on 4 vCPUs (Intel Xeon), summing to 47 s.", "Our DFT code, HSE06 single point with band energies (8 atoms, 5×5×5 k-mesh, bands at 1 k-point): 72 s on 16 vCPUs (Intel Xeon).", "Our DFT code, r²SCAN DFPT Γ-point phonons, permittivity and Born charges with their ground state (8 atoms, 5×5×5 k-mesh, further k-points of its own for the field's response): 17 s on 16 vCPUs (AMD EPYC).", "pydefect, finite-size charge corrections, 9 runs: 2 s each on 4 vCPUs (AMD EPYC), summing to 18 s.", "Its runs, timed or not, include those on the perfect crystal, and any on an element, but not those behind its hull of competing phases."]}}